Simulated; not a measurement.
{"formula": "FeTe2", "space_group": "C2/m", "property": "plasma frequency and Fermi velocity", "method": {"name": "r²SCAN", "program": "The DFT code and BoltzTraP2 26.3.1", "known_error": "In our tests on 28 metals, its plasma frequencies missed the measured ones by 13% in the median and were mostly too high, most of all in the magnets Fe and FeSn, at 1.7 and 2.6 times the measured."}, "notes": ["BoltzTraP2 interpolated the bands from 956 irreducible k-points. The sums over the Fermi surface are at 300 K, without spin–orbit coupling. The plasma frequency is Drude's, unscreened. All electrons are taken to have one mean free path λ, which isn't calculated. Correlations that make electrons heavier are left out.", "These are the figures of the magnetic order that is given, and can change much with that order.", "The remaining notes are on the crystal's structure and ground state.", "r²SCAN can give a metal moments that are too large, or that the real one lacks, and can choose the wrong order."], "caution": "The crystal's structure or ground state is in some doubt; see the notes after the results.", "values": {"plasma_frequency_eV": 2.07, "rms_fermi_velocity_1e5_m_per_s": 2.91, "resistivity_times_mean_free_path_1e-16_ohm_m2": 35.7, "lowest_plasma_frequency_eV": 1.3, "highest_plasma_frequency_eV": 2.59, "resistivity_times_mean_free_path_along_best_axis_1e-16_ohm_m2": 23.5, "resistivity_times_mean_free_path_along_worst_axis_1e-16_ohm_m2": 81.8}, "structure": {"cell": {"a": 20.41, "b": 3.938, "c": 5.691, "beta": 93.84}, "sites": [["Fe", "2a", 0, 0, 0], ["Fe", "4i", 0.3424, 0, 0.4557], ["Te", "4i", 0.1207, 0, 0.8375], ["Te", "4i", 0.2086, 0, 0.2816], ["Te", "4i", 0.4571, 0, 0.691]], "relaxed_in": "r²SCAN", "starting_structure": "a calculated one from the Alexandria database"}, "ground_state": {"method": "r²SCAN", "program": "dft", "energy_above_hull_meV_per_atom": 55, "magnetic_order": "antiferromagnetic"}, "notes_on_the_results": {"notes": ["The plasma frequency is 2.59 eV along b, 2.11 at 2° from c and 1.30 at 2° from the normal to the bc plane, with a root mean square of 2.07. On their own k-mesh, these sums have 0.49 states per eV and atom at the Fermi level.", "The resistivity times λ is 23.5 × 10⁻¹⁶ Ω m² along b, 34.2 at 4° from c and 81.8 at 4° from the normal to the bc plane, with a harmonic mean of 35.7.", "The remaining notes are on the crystal's structure and ground state.", "Another structure of this formula, one from the Materials Project in space group Pnnm, lies 30 meV per atom below the crystal."]}, "run_times": {"this_property": ["r²SCAN single point with band energies, 9 runs (18 atoms, 196 k-points, spin-polarised): from 74 s (bands at 53 k-points) to 6.3 min (bands at 320 k-points) on 16 vCPUs (Intel Xeon), summing to 29 min.", "BoltzTraP2, band interpolation and Boltzmann transport, 4 runs (18 atoms, 20 bands): from 4 s (53 irreducible k-points) to 10 s (956 irreducible k-points) on 4 vCPUs (AMD EPYC), summing to 24 s.", "Together these used 7.8 vCPU-hours."]}}